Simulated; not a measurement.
{"fragment": "N", "formula": "N", "covered_by": "(EtCp)*, 3 in the cell, or 1.9 a nm²", "abbreviations": {"EtCp": "ethylcyclopentadienyl, C7H9"}, "face": "Rh(111)", "about": "Part of a network of reactions for the thermal atomic layer deposition of Rh on itself. The slab was cut from the crystal at rev-vdW-DF2's lattice (a = 3.811 Å), and is 6.6 Å thick, with its lowest 50% of atoms held. In rev-vdW-DF2's tests of this slab with Cl, CO and an adatom, a finer k-mesh than the energies' moved an energy of adsorption by up to 0.01 eV (0.6%), a wider cell (where the site was the same) by 0.04 eV (2.1%), and more held layers by 0.06 eV (3.0%), where the percentages are of those energies' mean size. The clean slab has no moment in rev-vdW-DF2, but r²SCAN+rVV10 has a magnetic state that is 3 meV an atom lower, which isn't used.", "method": "Plane-wave PAW DFT in our DFT code. rev-vdW-DF2 made the structures and vibrations, from starts that learned potentials proposed, and r²SCAN+rVV10, optB88-vdW and RPBE are single points on those structures. optB88-vdW is close kin to rev-vdW-DF2, so their agreement shows little. RPBE has no dispersion, so it binds large fragments too weakly, to the slab and to each other. A star marks what is adsorbed. Energies are electronic, with no zero-point energy unless they say so. PET-MAD ran with D3 dispersion. The slab is Rh100, with its lowest 50 atoms held, in a cell of 1.57 nm² by 25 Å, with a dipole correction. Its k-mesh is 2×2 shifted for structures and 3×3 for energies, which are extrapolated from a Gaussian smearing of 0.2 eV. Each energy had a search for lower electronic states. rev-vdW-DF2's also tested for a magnet, and the other methods have spin only where it found one. In a bond or a structure the slab's atoms are marked (s) and the layer's (l), and z is from the slab's highest atom under the layer alone. Atoms count as bonded within 1.22 times the sum of their covalent radii plus 0.1 Å, and hollows of different stacking aren't told apart. Wavenumbers are with the slab held still, so by the reduced mass the stretch of a bond to one of its atoms is too low, by up to about half where that atom is much the lighter. The layer is held still too, so the stretch of a heavy atom's bond to one of its light atoms can be several times too low. The layer's copies are spectators, and whatever the equation names is added to them. Every structure has that same count, which stay whole on the slab but are arranged anew, and its energy is taken against the layer alone, as its own search arranged it, which needn't be the lowest way. What is added can squeeze the spectators into the rest of a small cell, which can cost more than on a wide face at this coverage. Only a metal atom that is added, bare or in a complex, may bond to spectators, and not if one of its ligands is their like. Any other bond to one counts as another species, and so as another step. Whether such a layer would form, or last at a process's temperature, isn't tested here.", "the_layer_alone_in_rev-vdW-DF2": {"copies_by_their_bonds": {"C to 1 Rh (×5)": 3}}, "known_errors": ["Against 9 binding energies of H, O and small molecules on Ru, Rh and Ir, derived from measurements, the mean absolute error was 0.33 eV (29% of the mean size) in rev-vdW-DF2, 0.49 (43%) in r²SCAN+rVV10, 0.33 (29%) in optB88-vdW and 0.29 (25%) in RPBE. In rev-vdW-DF2, all of them were too strong. RPBE's error is mostly that of NH₃ and two alkanes, which it binds too weakly or not at all. In rev-vdW-DF2, 7 differences between them of over 0.2 eV (0.61 on average) were 25% off, and 100% had the right sign. So rev-vdW-DF2 missed our pass mark (0.2 eV and 25%, with differences under 50% off and 85% right in sign). Trends between faces are barely tested. No measured case had a halogen, a precursor or a large ligand, or was on Mo or a compound.", "That check is of clean faces. Among spectators only two values were checked, water's binding among O on Ru and CO's barrier to burning among O on Rh (with 0.44 of a layer, against the measured 0.5), and the mean absolute error was 0.18 eV (20% of the mean size) in rev-vdW-DF2, 0.33 (37%) in r²SCAN+rVV10, 0.18 (21%) in optB88-vdW and 0.27 (30%) in RPBE. These are too few for a pass.", "A lower arrangement may exist. A fragment that is no step's reactant has seldom had such a start.", "Of 161 random states and tops on covered faces, a search twice as long from another seed found one lower by over 0.1 eV for 29 (18%), by 1.12 eV at most, and only a higher one for 25. It found one for 1 of the 2 that had none.", "In 14 random cases with no spin in the narrower cells, VASP's r²SCAN+rVV10 gave the saddles' heights over their two ends within 0.008 eV of this program's on average (1.0% of their mean size), and 0.04 eV at worst."], "search": "The learned potential PET-MAD relaxed 73 starts, and then 32 changes to the lowest. Some were set aside, as a spectator broke up (14 starts). Another learned potential relaxed the lowest again. DFT relaxed 4 of the proposed structures.", "reaction": "NH3(g) → N* + 1.5 H2(g)", "its_energy_eV": {"covered": {"rev-vdW-DF2": 0.4, "r²SCAN+rVV10": 0.42, "optB88-vdW": 0.4, "RPBE": 0.87, "range": "0.47 eV, 90% of their mean size (0.02 eV without RPBE)", "signs": "agree"}, "clean": {"rev-vdW-DF2": 0.35, "r²SCAN+rVV10": 0.34, "optB88-vdW": 0.36, "RPBE": 0.77}}, "rise_from_the_clean_face_eV": {"rev-vdW-DF2": 0.05, "r²SCAN+rVV10": 0.08, "optB88-vdW": 0.04, "RPBE": 0.1, "range": "0.06 eV, of values near zero (0.04 eV without RPBE)", "signs": "agree"}, "in_rev-vdW-DF2": {"bonded": "N to 3 Rh", "bonded_on_the_clean_face": "N to 3 Rh", "bonds_to_the_slab_Å": {"N1–Rh(s)": [1.9, 1.91, 1.91]}, "bader_charge_e": -0.72, "work_function_eV": {"the_layer_alone": 3.77, "with_it": 3.81}, "wavenumbers_cm-1": "452 459 522", "to_the_nearest_spectators_Å": ["N1–H(l) 3.01", "N1–H(l) 3.55", "N1–C(l) 3.66"], "structure_Å": "N1 0.00 0.00 0.87; Rh(s) -1.38 -0.80 -0.18; Rh(s) 1.36 -0.82 -0.18; Rh(s) -0.03 1.60 -0.17; H(l) 2.62 0.25 2.33; H(l) 1.19 -3.03 2.28; C(l) -2.66 -2.23 2.02"}, "notes": ["Some of the clean face's values are from a cell of another width."], "run_times": ["a search for a fragment's layers with the learned potential PET-MAD (196 atoms): 5,414 s on 16 vCPUs (AMD EPYC).", "anneals by molecular dynamics, and relaxations with a learned potential, and not DFT (148 atoms): 151 s on one shared H100.", "relaxations with a learned potential, and not DFT, 2 runs (148 to 149 atoms): 1 to 2 s each on one shared H100.", "rev-vdW-DF2 relaxation of a slab in our DFT code, 9 runs (148 to 149 atoms): 152 to 1,020 s each on 16 vCPUs (AMD EPYC, Intel Xeon).", "rev-vdW-DF2 single point on a slab in our DFT code, with a search for lower electronic states, 4 runs (148 to 149 atoms): 108 to 3,140 s each on 16 vCPUs (AMD EPYC, Intel Xeon).", "a search for a fragment's poses with the learned potential PET-MAD (101 atoms): 103 s on 16 vCPUs (Intel Xeon).", "a search for a fragment's poses among spectators with the learned potential PET-MAD (149 atoms): 424 s on 16 vCPUs (Intel Xeon).", "r²SCAN+rVV10 single point on a slab in our DFT code, with a search for lower electronic states, 2 runs (148 to 149 atoms): 510 to 562 s each on 16 vCPUs (AMD EPYC).", "optB88-vdW single point on a slab in our DFT code, with a search for lower electronic states, 2 runs (148 to 149 atoms): 113 to 185 s each on 16 vCPUs (AMD EPYC).", "RPBE single point on a slab in our DFT code, with a search for lower electronic states, 2 runs (148 to 149 atoms): 149 to 276 s each on 16 vCPUs (AMD EPYC, Intel Xeon).", "rev-vdW-DF2 force constants of an adsorbate by finite differences in our DFT code (149 atoms): 300 s on 16 vCPUs (Intel Xeon)."]}